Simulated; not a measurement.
{"formula": "CdSc2S4", "space_group": "Fd-3m", "property": "an insulator's quasiparticle gap, as photoemission measures it", "method": {"name": "G₀W₀, starting from the crystal as relaxed in r²SCAN", "program": "dft", "settings": {"start": "HSE06"}, "as_run": ["G₀W₀ from HSE06, by the DFT code, on the structure that r²SCAN relaxed in the DFT code, with the screening's full dependence on frequency and without spin–orbit coupling or phonons."], "by_quantity": ["band gap, least direct gap: G₀W₀ from HSE06"], "in_general": "One step of many-body perturbation theory corrects a starting functional's band edges for screened exchange and correlation. Excitons, phonons and spin–orbit coupling, which usually lower absorption edges, are left out. Started from r²SCAN it averaged 0.1 eV above 24 simple solids' measured gaps, and started from HSE06 0.3, scattering by 0.2. From r²SCAN, shallow filled d levels left gaps too narrow, by 1.4 eV in CuCl and 0.5 in ZnO, probably partly because our basis is incomplete. The DFT code calculates the quasiparticle levels. Our own scripts extrapolate them in plane waves and k-points, interpolate the corrections onto the crystal's denser bands, and for heavy atoms may estimate spin–orbit coupling from its effect in r²SCAN."}, "notes": ["G₀W₀ from HSE06, by the DFT code, on the structure that r²SCAN relaxed in the DFT code, with the screening's full dependence on frequency and without spin–orbit coupling or phonons."], "values": {"band_gap_by_G₀W₀_from_HSE06_in_eV": 2.66, "least_direct_gap_by_G₀W₀_from_HSE06_in_eV": 2.66, "excess_of_the_least_direct_gap_over_the_band_gap_by_G₀W₀_from_HSE06_in_eV": 0}, "structure": {"origin_choice": 2, "cell": {"a": 10.774}, "sites": [["Cd", "8a", 0.125, 0.125, 0.125], ["Sc", "16d", 0.5, 0.5, 0.5], ["S", "32e", 0.2603, 0.2603, 0.2603]], "relaxed_in": "r²SCAN", "starting_structure": "a calculated one from the Materials Project"}, "notes_on_the_results": {"notes": ["Band gap by G₀W₀: 2.66 eV, direct, at Γ.", "In HSE06, G₀W₀'s two edge states lie 1.97 eV apart. With bare exact exchange in place of HSE06's exchange and correlation they would lie 8.7 eV apart, so screening takes back 6.1 eV. The quasiparticles' weights Z are 0.79 at the top and 0.80 at the bottom.", "Convergence: 27 k-points, with the screening and the empty bands cut off at 100 eV, give an unconverged 2.57 eV. Extrapolating the mesh, from 16 and 27 points, changes that by −0.01 eV. Extrapolating the basis, by runs with harder PAW files and cutoffs of up to 260 eV on a coarser mesh, from r²SCAN, and by a remainder that is fitted to higher cutoffs in small cells, changes it by +0.10 eV. The numerical error is about ±0.06 eV, mostly from the basis.", "Spin–orbit coupling narrows r²SCAN's gap by 0.03 eV."], "on_the_method": {"caveats": ["The numerical error is about ±0.06 eV, mostly from the basis."], "uncertainty_of_the_calculation": {"band gap": "0.06 eV"}}}, "run_times": {"this_calculation": ["G₀W₀@HSE06 quasiparticle energies with their ground state (14 atoms, 16 k-points, 776 bands, 100 eV screening cutoff): 96 s on 4 vCPUs (AMD EPYC).", "G₀W₀@HSE06 quasiparticle energies with their ground state (14 atoms, 3×3×3 k-mesh, 776 bands, 100 eV screening cutoff): 43 s on 16 vCPUs (Intel Xeon).", "G₀W₀@r²SCAN quasiparticle energies with their ground state, 3 runs (14 atoms, 1 k-point): from 9 s (776 bands, 100 eV screening cutoff) to 27 s (1,571 bands, 165 eV screening cutoff) on 4 vCPUs (AMD EPYC), summing to 51 s.", "G₀W₀@r²SCAN quasiparticle energies with their ground state (14 atoms, 1 k-point, 3,042 bands, 260 eV screening cutoff): 35 s on 16 vCPUs (Intel Xeon).", "r²SCAN single point with band energies (14 atoms, 3×3×3 k-mesh, bands at 4 k-points): 9 s on 4 vCPUs (AMD EPYC).", "r²SCAN+SOC single point with band energies (14 atoms, 3×3×3 k-mesh, with a search for the band edges over many further k-points): 9 s on 16 vCPUs (Intel Xeon).", "Together these used 34 vCPU-minutes."]}}